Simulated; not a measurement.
{"formula": "TiTa4Nb5", "space_group": "P4/mmm", "property": "orbital make-up of the electronic states", "method": {"name": "r²SCAN, with Löwdin's projections of the states", "program": "our DFT code", "known_error": "In our tests on 61 crystals, our DFT code and VASP agreed within 0.05 eV on a centre and 1 point on a share nine times in ten, but another choice of orbitals often changes a share by 10 to 60% of itself, and typically moves a centre by 0.1 eV, or by 0.3 for an early metal's d and 0.7 for a metal's p."}, "notes": ["Our DFT code projects the states on free atoms' orbitals, made orthogonal by Löwdin's method, and our own script averages over energy, so counts and shares are approximate.", "A shell's centre is the mean energy of the middle 80% of its filled states, over all its element's atoms, and its marks are the means around their 10% and 90% points. Its count includes its share of the bonds, so a formally empty shell has one too.", "Energies are from the Fermi level, and states are counted down to −17 eV. A shell may have gaps between its marks, so its centre is a mean and needn't be a level. Weight in a distant band can pull a mark far out, and the centre too.", "Densities of states are of both spins, and are converged to about 5%, except beside narrow peaks and in dips. Those at the Fermi level are averaged over about 0.1 eV, so beside a steep edge they take in its tail.", "The rest of the states lies in shells that aren't named, such as most elements' outer s, or in no orbital, as between the atoms. Most metals' empty p shells aren't projected on, so their neighbours' counts and shares take in part of that weight.", "These states are calculated without spin–orbit coupling, which would split Ta 5d.", "The remaining notes are on the crystal's structure and ground state.", "r²SCAN can give a metal moments that are too large, or that the real one lacks, and can choose the wrong order."], "values": {"filled_shells": {"Ti 3d": {"electrons_per_atom": 2.8, "centre_eV": -1.18, "lower_mark_eV": -2.8, "upper_mark_eV": -0.2}, "Ta 5d": {"electrons_per_atom": 4.0, "centre_eV": -1.66, "lower_mark_eV": -3.4, "upper_mark_eV": -0.3}, "Nb 4d": {"electrons_per_atom": 4.3, "centre_eV": -1.68, "lower_mark_eV": -3.5, "upper_mark_eV": -0.3}}, "states_at_the_fermi_level_per_eV_per_atom": 1.33, "mean_states_per_eV_per_atom_in_ranges_from_the_fermi_level": {"−1.5 to 0 eV": 1.5, "−0.3 to 0 eV": 1.62, "0 to 0.3 eV": 1.2, "0 to 1.5 eV": 0.69}, "shares_at_the_fermi_level_percent": {"Nb 4d": 43, "Ta 5d": 32, "Ti 3d": 10, "the rest": 15}, "states_at_the_fermi_level_per_eV_per_atom_of_its_element": {"Ti 3d": 1.26, "Ta 5d": 1.06, "Nb 4d": 1.14}}, "structure": {"cell": {"a": 3.309, "c": 16.41}, "sites": [["Ti", "1a", 0, 0, 0], ["Ta", "2g", 0, 0, 0.1988], ["Ta", "2g", 0, 0, 0.4001], ["Nb", "1d", 0.5, 0.5, 0.5], ["Nb", "2h", 0.5, 0.5, 0.1005], ["Nb", "2h", 0.5, 0.5, 0.2987]], "relaxed_in": "r²SCAN", "starting_structure": "a calculated one from the Alexandria database"}, "ground_state": {"method": "r²SCAN", "program": "our DFT code", "energy_above_hull_meV_per_atom": 28, "magnetic_order": "antiferromagnetic"}, "notes_on_the_results": {"notes": ["Within 1.5 eV of the Fermi level the density of states, per eV and atom and averaged over about 0.1 eV, is highest (1.77) at −0.25 eV. It stays above half of that from −1.73 to +0.47 eV, which reaches beyond those 1.5 eV. Within 1.5 eV of the Fermi level it is lowest (0.30) at +1.35 eV."]}, "run_times": {"this_property": ["Our DFT code, r²SCAN single point with density of states (20 atoms, 192 k-points, 784-point k-mesh for the density of states, spin-polarised): 62 s on 16 vCPUs (AMD EPYC)."]}}